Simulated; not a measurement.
{"formula": "Ba2Si3O8", "space_group": "P2_1", "property": "refractive index and optical absorption", "method": {"name": "r²SCAN by independent particles, moved to HSE06's gap, without excitons, local fields, phonons or spin–orbit coupling", "program": "dft", "known_error": "In our tests on 54 crystals with direct gaps over 1.2 eV, it missed the refractive index measured below the gap by 3% on average, while Abbe numbers were about a quarter too high, and absorption near the edge was often only half the measured."}, "notes": ["The onsets share the error of HSE06's gap. In our tests on 19 crystals other than halides to which it gave over 6 eV, HSE06 missed the measured gap, mostly an edge of absorption, by 0.65 eV on average, and was usually too narrow.", "The remaining notes are on the crystal's structure and ground state.", "The gap in r²SCAN is typically 20 to 30% too narrow, by our tests."], "structure": {"cell": {"a": 12.471, "b": 4.693, "c": 13.992, "beta": 93.49}, "sites": [["Ba", "2a", 0.0819, 0, 0.1108], ["Ba", "2a", 0.083, 0.9548, 0.6113], ["Ba", "2a", 0.356, 0.4677, 0.5308], ["Ba", "2a", 0.3568, 0.4557, 0.0328], ["Si", "2a", 0.1497, 0.0222, 0.3886], ["Si", "2a", 0.1506, 0.9312, 0.8884], ["Si", "2a", 0.2236, 0.4324, 0.7753], ["Si", "2a", 0.2239, 0.5289, 0.2758], ["Si", "2a", 0.4715, 0.5256, 0.812], ["Si", "2a", 0.4749, 0.5269, 0.3123], ["O", "2a", 0.0293, 0.9532, 0.4153], ["O", "2a", 0.0309, 0.0097, 0.9152], ["O", "2a", 0.1409, 0.6032, 0.8424], ["O", "2a", 0.1468, 0.356, 0.3474], ["O", "2a", 0.184, 0.8576, 0.2899], ["O", "2a", 0.1898, 0.1004, 0.7923], ["O", "2a", 0.213, 0.4495, 0.1659], ["O", "2a", 0.2135, 0.4991, 0.6644], ["O", "2a", 0.2352, 0.9541, 0.9787], ["O", "2a", 0.2347, 0.9819, 0.4778], ["O", "2a", 0.3429, 0.49, 0.8272], ["O", "2a", 0.3457, 0.497, 0.3252], ["O", "2a", 0.4649, 0.9469, 0.5887], ["O", "2a", 0.4657, 0.9445, 0.0901], ["O", "2a", 0.4962, 0.8587, 0.7855], ["O", "2a", 0.4987, 0.3593, 0.7136]], "relaxed_in": "r²SCAN", "starting_structure": "a calculated one from the Materials Project"}, "values": {"refractive_index_at_long_wavelengths": 1.62, "electronic_permittivity": 2.64, "refractive_index_at_589_nm": 1.64, "refractive_index_at_589_nm_by_polarisation": {"along b": 1.63, "nearly perpendicular to the bc plane": 1.63, "at 4° from c": 1.65}, "birefringence_at_long_wavelengths": 0.022, "birefringence_at_589_nm": 0.023, "abbe_number": 67, "onset_of_direct_absorption_at_1_per_μm_eV": 6.94, "onset_above_band_gap_eV": 0.66, "onset_of_direct_absorption_at_10_per_μm_eV": 7.8, "direct_absorption_at_589_nm_per_μm": 0, "efficiency_of_an_ideal_solar_cell_0.5_μm_thick_by_direct_absorption_percent": 0.0}, "measured": ["Measured on Ba2Si3O8 (P21/c): refractive index 1.622 (powder, at 656 nm, middle principal value, immersion).", "Measured on Ba2Si3O8 (P21/c): refractive index 1.62 (powder, at 589 nm, least principal value, immersion).", "Measured on Ba2Si3O8 (orthorhombic): refractive index 1.645 (single crystal, at 589 nm, greatest principal value).", "Measured on Ba2Si3O8 (orthorhombic): refractive index 1.625 (single crystal, at 589 nm, middle principal value)."], "ground_state": {"method": "r²SCAN", "program": "dft", "energy_above_hull_meV_per_atom": 0, "magnetic_order": "none"}, "notes_on_the_results": {"notes": ["Every transition is moved up by 1.08 eV, which makes the least direct gap 6.28 eV, as in HSE06. That is also its band gap.", "The transition across r²SCAN's least direct gap, at Γ, is weak: its Kane energy 2|p|²/m is 0.36 eV, as a mean over polarisations. The first transition at that point whose mean Kane energy is 1 eV or more lies 1.55 eV higher.", "Direct absorption that is under 1 per μm, but can still matter in a thick piece, begins at the least direct gap of 6.28 eV.", "Some polarisation reaches 1 per μm at 6.41 eV, and at 7.20 eV all of them do, a spread of 0.79 eV.", "Up to 13 eV, the mean ε₂, smoothed, has peaks of 2.9 at 10.0 eV and 2.8 at 11.9 eV."]}, "run_times": {"this_property": ["HSE06 single point (52 atoms, 6 k-points): 2.9 min on 32 vCPUs (AMD EPYC).", "r²SCAN single point with independent-particle optics, 2 runs (52 atoms, 20 k-points): 58 s (1 k-point for the optics, 143 empty bands) and 32 min (208 empty bands) on 16 vCPUs (AMD EPYC).", "Together these used 10 vCPU-hours."]}}